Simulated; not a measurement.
{"formula": "Mn4ZnC2As", "space_group": "P-6m2", "property": "magnetic ground state among collinear orders", "method": {"name": "r²SCAN", "program": "dft", "known_error": "On metals of V to Ni other than oxides and halides in our tests, it told rightly whether a magnet has a net moment or is an antiferromagnet in 82 of 96, made strong magnets' net moments 14% too large on average, and gave moments to 13 of 22 that have no magnetic order. Its competing phases and elements may have used any of our builds. Put on one zero, their energies agreed within 0.13 meV per atom in nine of ten, but about one magnetic run in fifty ended in another state."}, "notes": ["The moments are spins alone, and a site's is that within a sphere whose radius is about 0.4 of its atom's shortest bond.", "A label such as Mn1 counts that element's sites, in the structure's order.", "Plain r²SCAN's moments in the antiferromagnetic metals that we tested were about right where the measured ones are large, but 1 to 2 μB too high where those are about 2 μB or less. Plain r²SCAN also gives moments, small or large, to many metals that have no magnetic order."], "caution": "Some of these results are doubtful; see the notes after them.", "structure": {"cell": {"a": 2.986, "c": 11.757}, "sites": [["Mn", "2g", 0, 0, 0.348], ["Mn", "2h", "1/3", "2/3", 0.1749], ["Zn", "1a", 0, 0, 0], ["C", "2i", "2/3", "1/3", 0.2524], ["As", "1d", "1/3", "2/3", 0.5]], "relaxed_in": "r²SCAN", "starting_structure": "a calculated one from the Open Quantum Materials Database"}, "values": {"magnetic_order": "antiferromagnetic", "kind_of_order_is_decided_in_this_method": false, "net_moment_μB_per_formula_unit": 0.0, "site_moments_μB": {"Mn1": [2.32, -2.32], "Mn2": [1.99, -1.99], "Zn": [0.08, -0.08], "C": [0.03, -0.03]}, "list_of_orders": [{"order": "spins opposed in none of the Mn1–Mn2 pairs at 2.68 Å, none of the Mn1–Mn1 pairs at 3.70 Å and all of the Mn2–Mn2 pairs at 4.17 Å", "energy_meV_per_magnetic_atom": -10.5}, {"order": "the ground state's order (spins opposed in all of the Mn1–Mn2 pairs at 2.68 Å, all of the Mn1–Mn1 pairs at 3.70 Å and none of the Mn2–Mn2 pairs at 4.17 Å)", "energy_meV_per_magnetic_atom": -5.2}, {"order": "parallel spins", "energy_meV_per_magnetic_atom": 0}]}, "ground_state": {"method": "r²SCAN", "program": "dft", "energy_above_hull_meV_per_atom": 148}, "notes_on_the_results": {"notes": ["By their coarse meshes of k-points, the list's energies can be several meV off.", "The magnetic order is undecided, since the lowest states are too close to rank with confidence. One of them has a net moment of 0.6 μB per formula unit, and the values are for another. Spins are opposed in all of the Mn1–Mn2 pairs at 2.67 Å and in none of the Mn1–Mn1 pairs at 2.99 Å.", "This is the lowest state found from 24 collinear starts. The list's distances and energies, per Mn, are from rougher runs with fewer k-points, on the structure relaxed from parallel spins. With the two compared states relaxed and with the full k-points, this state lies 21 meV per Mn below parallel spins. The order that is lowest in the list ends 10.1 meV per Mn above this one. The list leaves out further states, from +6.2 up.", "This order ends lower than in the list, after a relaxation that strains the crystal by up to 2.0% and shifts atoms by up to 0.04 Å."]}}